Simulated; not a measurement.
{"formula": "YPO4", "space_group": "I4_1/amd", "property": "the optical frequencies, with the atoms that move in each", "method": {"name": "lattice dynamics at Γ, starting from the crystal as relaxed in revTPSS", "program": "VASP 6.6.1", "run_in": "revTPSS", "as_run": ["VASP calculated the vibrations at Γ from displacements in revTPSS, for the relaxed crystal."], "in_general": "The harmonic frequencies at the zone centre of the primitive cell are calculated in the ground state's own method and magnetic order, for a metal or an insulator. They leave out the longitudinal shift, anharmonicity and the rest of the zone, so they can't show that a crystal is stable. Against 15 or more crystals' measurements, r²SCAN's and HSE06's highest frequency was typically 2 or 3% off, more if soft. Our DFT code gives the force constants, or VASP the forces on displaced atoms, from which our own scripts take them. The scripts impose the crystal's symmetry and the acoustic sum rule, and find the modes."}, "notes": ["VASP calculated the vibrations at Γ from displacements in revTPSS, for the relaxed crystal."], "structure": {"origin_choice": 2, "cell": {"a": 6.935, "c": 6.031}, "sites": [["Y", "4a", 0, 0.75, 0.125], ["P", "4b", 0, 0.25, 0.375], ["O", "16h", 0, 0.0753, 0.2149]], "relaxed_in": "revTPSS", "starting_structure": "a measured one from the Crystallography Open Database"}, "values": {"lowest_optical_vibration_at_Γ_in_cm⁻¹": 113, "highest_vibration_at_Γ_without_the_longitudinal_shift_in_cm⁻¹": 1035}, "notes_on_the_results": {"notes": ["Optical vibrations at Γ in cm⁻¹, each with the element that has the largest share of its kinetic energy: 113 (100% O), 147 (×2, 52% O), 179 (82% Y), 203 (×2, 60% Y), 215 (×2, 47% Y), 224 (100% O), 287 (×2, 71% O), 298 (49% Y), 303 (59% O), 314 (100% O), 330 (×2, 92% O), 395 (100% O), 467 (100% O), 496 (×2, 72% O), 535 (100% O), 552 (×2, 78% O), 609 (65% O), 628 (70% O), 955 (100% O), 967 (100% O), 967 (×2, 59% O), 997 (×2, 59% O), 1033 (60% O), 1035 (55% O). In a polar crystal these are the transverse frequencies.", "Each element's frequency in cm⁻¹, if one of its atoms moved in every primitive cell, all in step, with the other atoms held, as a root mean square over sites and directions: Y 203, P 717 and O 578. The root mean square of all the frequencies at Γ, with the three acoustic ones as zero, is 561 cm⁻¹."]}, "run_times": {"this_calculation": ["VASP, revTPSS forces in one displaced cell for Γ phonons, 12 runs (12 atoms, 4×4×4 k-mesh): 50 to 85 s each on 16 vCPUs, summing to 14 min."]}}